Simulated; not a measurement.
{"formula": "FeRu2Al3", "space_group": "P4/mmm", "property": "plasma frequency and Fermi velocity", "method": {"name": "r²SCAN", "program": "The DFT code and BoltzTraP2 26.3.1", "known_error": "In our tests on 28 metals, its plasma frequencies missed the measured ones by 13% in the median and were mostly too high, most of all in the magnets Fe and FeSn, at 1.7 and 2.6 times the measured."}, "notes": ["BoltzTraP2 interpolated the bands from 556 irreducible k-points. The sums over the Fermi surface are at 300 K, without spin–orbit coupling. The plasma frequency is Drude's, unscreened. All electrons are taken to have one mean free path λ, which isn't calculated. Correlations that make electrons heavier are left out.", "These are the figures of the magnetic order that is given, and can change much with that order.", "The remaining notes are on the crystal's structure and ground state.", "r²SCAN puts the magnetic metals Cr, Fe and Co too low in energy beside many of their compounds, so one that has been made can seem unstable, most of all where that element is among its competing phases.", "r²SCAN can give a metal moments that are too large, or that the real one lacks, and can choose the wrong order."], "caution": "The crystal's structure or ground state is in some doubt; see the notes after the results.", "values": {"plasma_frequency_eV": 3.76, "rms_fermi_velocity_1e5_m_per_s": 4.65, "resistivity_times_mean_free_path_1e-16_ohm_m2": 18.0, "lowest_plasma_frequency_eV": 3.49, "highest_plasma_frequency_eV": 3.89, "resistivity_times_mean_free_path_along_best_axis_1e-16_ohm_m2": 16.3, "resistivity_times_mean_free_path_along_worst_axis_1e-16_ohm_m2": 22.5}, "structure": {"cell": {"a": 3.06, "c": 8.461}, "sites": [["Fe", "1a", 0, 0, 0], ["Ru", "2g", 0, 0, 0.3213], ["Al", "1d", 0.5, 0.5, 0.5], ["Al", "2h", 0.5, 0.5, 0.1682]], "relaxed_in": "r²SCAN", "starting_structure": "a calculated one from the Alexandria database"}, "ground_state": {"method": "r²SCAN", "program": "dft", "energy_above_hull_meV_per_atom": 62, "magnetic_order": "antiferromagnetic"}, "notes_on_the_results": {"notes": ["The plasma frequency is 3.89 eV in the ab plane and 3.49 along c, with a root mean square of 3.76. On their own k-mesh, these sums have 0.33 states per eV and atom at the Fermi level.", "The resistivity times λ is 16.3 × 10⁻¹⁶ Ω m² in the ab plane and 22.5 along c, with a harmonic mean of 18.0.", "The remaining notes are on the crystal's structure and ground state.", "In its magnetic order, a distortion strains the crystal by up to 0.5%, which is averaged out in the structure that is given."]}, "run_times": {"this_property": ["r²SCAN single point with band energies, 5 runs (12 atoms, 512 k-points, spin-polarised): from 10 s (bands at 84 k-points) to 30 s (bands at 556 k-points) on 16 vCPUs (AMD EPYC), summing to 1.9 min.", "BoltzTraP2, band interpolation and Boltzmann transport, 3 runs (12 atoms): from 4 s (12 bands, 84 irreducible k-points) to 6 s (12 bands, 556 irreducible k-points) on 4 vCPUs (AMD EPYC), summing to 16 s.", "Together these used 32 vCPU-minutes."]}}